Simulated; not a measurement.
{"fragment": "SiH", "formula": "SiH", "face": "Ru(0001)", "about": "Part of a network of reactions for the thermal atomic layer deposition of Ru on itself. The slab was cut from the crystal at rev-vdW-DF2's lattice (a = 2.711, c = 4.276 Å), and is 6.4 Å thick, with its lowest 50% of atoms held. In rev-vdW-DF2's tests of this slab with Cl, CO and an adatom, a finer k-mesh than the energies' moved an energy of adsorption by up to 0.01 eV (0.5%), a wider cell (where the site was the same) by 0.01 eV (0.6%), and more held layers by 0.07 eV (3.3%), where the percentages are of those energies' mean size.", "method": "Plane-wave PAW DFT. rev-vdW-DF2 made the structures and vibrations, from starts that learned potentials proposed, and r²SCAN+rVV10, optB88-vdW and RPBE are single points on those structures. optB88-vdW is close kin to rev-vdW-DF2, so their agreement shows little, and RPBE has no dispersion, so it binds large fragments too weakly. A star marks what is adsorbed. Each fragment is alone in its cell on a clean face, where a film that grows is crowded and rough. Energies are electronic, with no zero-point energy unless they say so. The slab is Ru64, with its lowest 32 atoms held, in a cell of 1.02 nm² by 22.5 Å, with a dipole correction. Its k-mesh is 2×2 shifted for structures and 3×3 shifted for energies, which are extrapolated from a Gaussian smearing of 0.2 eV. Each energy had a search for lower electronic states. rev-vdW-DF2's also tested for a magnet, and the other methods have spin only where it found one. Free molecules and solids were relaxed in rev-vdW-DF2 too, in cells and meshes of their own, and each method has one cutoff for them and the slab. Atoms count as bonded within 1.22 times the sum of their covalent radii plus 0.1 Å, and hollows of different stacking aren't told apart. Wavenumbers are with the slab held still, so by the reduced mass the stretch of a bond to one of its atoms is too low, by up to about half where that atom is much the lighter.", "search": "The learned potential PET-MAD relaxed 32 starts, which were made by docking it at random sites. It then tried 16 changes to the lowest. Another learned potential relaxed 48 more starts. DFT relaxed 2 of the proposed structures.", "known_errors": ["Against 9 binding energies of H, O and small molecules on Ru, Rh and Ir, derived from measurements, the mean absolute error was 0.33 eV (29% of the mean size) in rev-vdW-DF2, 0.49 (43%) in r²SCAN+rVV10, 0.33 (29%) in optB88-vdW and 0.29 (25%) in RPBE. In rev-vdW-DF2, all of them were too strong. RPBE's error is mostly that of NH₃ and two alkanes, which it binds too weakly or not at all. In rev-vdW-DF2, 7 differences between them of over 0.2 eV (0.61 on average) were 25% off, and 100% had the right sign. So rev-vdW-DF2 missed our pass mark (0.2 eV and 25%, with differences under 50% off and 85% right in sign). Trends between faces are barely tested. No measured case had a halogen, a precursor or a large ligand, or was on Mo or a compound.", "A random 75 early fragments were searched again, about three times as hard and from another seed. In rev-vdW-DF2 that found a state over 0.1 eV lower (3% of a mean formation energy) in 6 of them, by at most 0.8 eV. The larger ones among them had had about 50 to 65 starts on PET-MAD, where later ones have 112."], "first_starts_that_became_something_else_on_PET-MAD": {"H* + Si*": 17}, "formation_energy_eV": {"reaction": "SiH4(g) → SiH* + 1.5 H2(g)", "rev-vdW-DF2": -1.64, "r²SCAN+rVV10": -1.77, "optB88-vdW": -1.51, "RPBE": -1.22, "range": "0.55 eV, 36% of their mean size (0.26 eV without RPBE)", "signs": "agree"}, "in_rev-vdW-DF2": {"bonded": "Si to 3 Ru", "bonds_to_the_slab_Å": {"Si1–Ru(s)": [2.38, 2.38, 2.38]}, "own_bonds_Å": {"Si1–H2": 1.5}, "bader_charge_e": 0.44, "bader_charges_e": {"Si1": 1.05, "H2": -0.61}, "work_function_eV": {"clean": 5.3, "with_it": 5.19}, "d_band_centre_of_the_bonded_atoms_when_clean_eV": -1.46, "largest_move_of_a_slab_atom_Å": 0.1, "wavenumbers_cm-1": "183 184 365 447 450 2090", "poses_and_their_eV_above_it_on_the_structures_mesh": [["Si to 3 Ru", 0.0], ["Si to 3 Ru", 0.11]], "structure_Å": "Si1 0.00 0.00 1.76; H2 0.01 -0.01 3.26; Ru(s) -1.43 -0.82 0.04; Ru(s) 1.43 -0.82 0.04; Ru(s) -0.01 1.65 0.04"}, "run_times": ["a search for a fragment's poses with the learned potential PET-MAD (66 atoms): 82 s on 16 vCPUs (AMD EPYC).", "relaxations with a learned potential, and not DFT (66 atoms): 4 s on one shared H100.", "rev-vdW-DF2 relaxation of a slab, 3 runs (64 to 66 atoms): 29 to 35 s each on 16 vCPUs (AMD EPYC).", "rev-vdW-DF2 single point on a slab, with a search for lower electronic states, 3 runs (64 to 66 atoms): 16 to 310 s each on 16 vCPUs (AMD EPYC).", "r²SCAN+rVV10 single point on a slab, with a search for lower electronic states, 2 runs (64 to 66 atoms): 130 to 152 s each on 16 vCPUs (AMD EPYC).", "optB88-vdW single point on a slab, with a search for lower electronic states, 2 runs (64 to 66 atoms): 32 to 40 s each on 16 vCPUs (AMD EPYC).", "RPBE single point on a slab, with a search for lower electronic states, 2 runs (64 to 66 atoms): 24 to 26 s each on 16 vCPUs (AMD EPYC).", "rev-vdW-DF2 force constants of an adsorbate by finite differences in the DFT code (66 atoms): 110 s on 16 vCPUs (AMD EPYC)."]}